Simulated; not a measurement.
{"formula": "PbFeP2O7", "space_group": "P2_1/c", "property": "refractive index and optical absorption", "method": {"name": "r²SCAN+U by independent particles, moved to HSE06's gap, without excitons, local fields, phonons or spin–orbit coupling", "program": "dft", "known_error": "We have no test on magnets, and in our tests on 54 other crystals with direct gaps over 1.2 eV, it missed the refractive index measured below the gap by 3% on average."}, "notes": ["In a magnet one shift for all transitions is crude, and those within an ion's own shell, which colour many such crystals, are missing. If p, d or f levels of Pb form a band edge, spin–orbit coupling mixes them, which can brighten a weak or forbidden transition, though not one that parity forbids, and can shrink the spread between polarisations.", "Spin–orbit coupling, which is left out, narrows the band gap by an estimated 0.35 eV, and may move the onsets by as much.", "The onsets share the error of HSE06's gap. In our tests on 44 magnetic insulators of 3d metals, HSE06 missed the measured gap, mostly an edge of absorption, by 0.7 eV on average, and was usually too wide.", "The remaining notes are on the crystal's structure and ground state.", "In our tests on oxides, the gap in r²SCAN with a U missed measured ones by 0.5 eV on average, and was about as often too wide as too narrow.", "With spin–orbit coupling a gap in r²SCAN+U is usually too narrow, so it needn't be nearer the real one than the gap without.", "r²SCAN+U can choose the wrong magnetic order, or give one to a crystal that really has none."], "caution": "Some of these results are doubtful; see the notes after them.", "structure": {"cell": {"a": 5.405, "b": 8.323, "c": 13.858, "beta": 112.07}, "sites": [["Pb", "4e", 0.0654, 0.1745, 0.2788], ["Fe", "4e", 0.4272, 0.1488, 0.6059], ["P", "4e", 0.2013, 0.6997, 0.0176], ["P", "4e", 0.413, 0.5384, 0.6629], ["O", "4e", 0.0688, 0.1708, 0.4747], ["O", "4e", 0.2015, 0.6855, 0.908], ["O", "4e", 0.2809, 0.6157, 0.5489], ["O", "4e", 0.2875, 0.0637, 0.7997], ["O", "4e", 0.2908, 0.621, 0.7331], ["O", "4e", 0.3335, 0.1376, 0.1509], ["O", "4e", 0.4203, 0.5968, 0.0963]], "relaxed_in": "r²SCAN+U (U = 2.5 eV on Fe)", "starting_structure": "a calculated one from the Materials Project"}, "values": {"refractive_index_at_long_wavelengths": 1.8, "electronic_permittivity": 3.25, "refractive_index_at_589_nm": 1.83, "refractive_index_at_589_nm_by_polarisation": {"along b": 1.82, "nearly perpendicular to the ab plane": 1.83, "at 8° from a": 1.84}, "birefringence_at_long_wavelengths": 0.013, "birefringence_at_589_nm": 0.015, "abbe_number": 42, "onset_of_direct_absorption_at_1_per_μm_eV": 4.47, "onset_above_band_gap_eV": 0.38, "onset_of_direct_absorption_at_10_per_μm_eV": 6.15, "direct_absorption_at_589_nm_per_μm": 0, "efficiency_of_an_ideal_solar_cell_0.5_μm_thick_by_direct_absorption_percent": 0.0}, "ground_state": {"method": "r²SCAN+U", "program": "dft", "energy_above_hull_meV_per_atom": 0, "magnetic_order": "antiferromagnetic"}, "notes_on_the_results": {"notes": ["Every transition is moved up by 0.65 eV, which makes the least direct gap 4.09 eV, as in HSE06. That is also its band gap.", "The transition across r²SCAN+U's least direct gap, at Γ, is forbidden or nearly so: its Kane energy 2|p|²/m is under 0.01 eV. The first transition at that point whose mean Kane energy is 1 eV or more lies 2.46 eV higher.", "Direct absorption that is under 1 per μm, but can still matter in a thick piece, begins at the least direct gap of 4.09 eV.", "Some polarisation reaches 1 per μm at 4.16 eV, but from 4.77 to 5.21 eV none does, and only at 5.36 eV do they all. The first polarisation lies at 22° from a and the last at 14° from a, 8° apart. In between, the strongest absorption falls back to 0.00 per μm, at 4.29 eV.", "Up to 11 eV, the mean ε₂, smoothed by 0.1 eV, has peaks of 0.12 at 4.6 eV and 3.7 at 7.9 eV.", "A weaker band lies below the main absorption, and the onset at 1 per μm may be either's.", "The remaining notes are on the crystal's structure and ground state.", "The ground state's band edges weren't searched for again with spin–orbit coupling, so its gap with that may be too wide."]}, "run_times": {"this_property": ["HSE06 single point with band energies (44 atoms, 18 k-points, bands at 6 k-points, spin-polarised): 2.2 min on 32 vCPUs (AMD EPYC).", "r²SCAN+U single point with independent-particle optics (44 atoms, 72 k-points, 36-point k-mesh for the optics, 310 bands, k·p interpolation between the k-points, spin-polarised): 3.2 min on 16 vCPUs (AMD EPYC).", "r²SCAN+U single point with independent-particle optics (44 atoms, 72 k-points, 1 k-point for the optics, 87 empty bands, spin-polarised): 5.3 min on 16 vCPUs (AMD EPYC).", "Together these used 3.5 vCPU-hours."]}}